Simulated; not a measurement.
{"material": "amorphous SiO₂/largely crystalline HfO₂ with an oxide layer of 75% Al and 25% Ce", "family": "dipole layers between amorphous silica and largely crystalline hafnia", "design": {"dopant": "Al", "codopant": "Ce", "share": 25}, "added_cations_1e14_per_cm2": {"Al": 5.44, "Ce": 1.81}, "method": "Learned potentials made this structure. NEP89 quenched the two films, and PET-MAD relaxed them, and then, with every mass set to 25 u, melted the middle of the stack at 5000 K, held it at 3200 K for 4.5 ps, cooled it to 1400 K in 9 ps and then to 100 K, and relaxed it. r²SCAN at 500 eV (PAW, Γ point, dipole correction) then relaxed it for up to 12 steps, towards 0.12 eV/Å. Atoms tagged 0 stayed where the potentials put them, and those tagged 2 moved as one body. The undoped stacks' and crystalline oxides' values were calculated beforehand in the DFT code, with the same PAW files. A threshold shift is the vacuum step of a blank, which is the same stack with a layer of HfO₂, less this stack's.", "check_against_measurements": "This method missed its check: for six elements, differences between mean shifts were 0.32 V off, where 0.25 was allowed and predicting no change gives 0.44. That supports a large change's direction, and not its size. The other quantities are unchecked. Measured with Al alone, in other stacks: +40 mV for each 10¹⁴/cm² (Suarez-Segovia et al., IEEE Electron Device Letters), and +0.12 V for 0.56 nm of its oxide (Zheng et al., IEEE Transactions on Electron Devices, 2022). No measured shift was compared for Ce.", "limits": "There is no silicon channel, gate metal or fixed charge, and the layer was put at the interface by hand. The potentials have no explicit long-range electrostatics. PET-MAD's energies favour large dipoles more than r²SCAN's do, so it probably exaggerates differences between layers. The slab's free faces can set its gap. The melt's height is fixed by an assumed volume for each oxide, which the added thickness mostly repeats.", "note": "This is one small glass. Its step scatters from glass to glass by 0.6 to 1.2 V, depending on the layer, so only the mean of many is a prediction. A state's shares are as the DFT code divides it among the atoms, and another division would give other shares.", "zero_of_the_shifts": "The blank only adds HfO₂ to HfO₂, which should shift nothing, yet its vacuum step lies 0.26 ± 0.05 V from that of the stack with no layer, for an unknown cause. So the zero of these shifts is unsure by about that much, and those from the blank were mostly more negative than the measured ones. This layer's mean shift is negative from the blank and positive from the stack with no layer, so the calculation doesn't show which way it moves a threshold.", "threshold_shift_of_all_cells_V": {"mean": -0.021, "standard_error": 0.073, "cells": 122, "mean_from_the_stack_with_no_layer": 0.248}, "r2SCAN": {"vacuum_step_hafnia_less_silica_eV": -2.241, "slab_gap_eV": 1.793, "highest_filled_state_shares": {"Si": 0.02, "O": 0.95, "Hf": 0.0, "Ce": 0.02, "Al": 0.01}, "lowest_empty_state_shares": {"Si": 0.0, "O": 0.03, "Hf": 0.0, "Ce": 0.97, "Al": 0.0}, "threshold_shift_V": 0.715, "largest_force_left_eV_per_angstrom": 0.066, "dopants": {"Al": {"effective_coordination_number": 4.05, "oxygen_bond_angstrom": 1.786, "share_of_its_oxygens_on_Si": 0.33, "share_of_its_oxygens_on_Hf": 0.52}, "Ce": {"effective_coordination_number": 5.11, "oxygen_bond_angstrom": 2.261, "share_of_its_oxygens_on_Si": 0.43, "share_of_its_oxygens_on_Hf": 0.64}}, "Si_O_Si_bridges": 41, "oxygens_on_one_Si": 14, "O_O_bonds": 0}, "structure_from_the_learned_potentials": {"cell_angstrom": [10.5, 10.5, 29.0], "elements": "Si Si O O Si O Si O Si Si O O O O O O Si O O Si O O Si O O O O O Si O O O O Si O O Si Si O O Si O Si Si O O Si Si O O O O O O Si O O O O O O O Si O O Si O Si Si O O Si O O O Hf Hf O Hf Hf O Hf Hf O O O O O O Hf O O O O O O O O O Hf Hf O O O Hf Hf O O O Hf O O O O Hf O Hf O O Hf Hf O Hf Hf Hf Hf O O O O O Hf O Hf O O O O O Hf O O O Hf Ce O O Ce O O O Al O O O Al Al O O O Al O Al O Al", "tags": "101011110001111000100001101100000001100111100011101010011100011000010001112212221112122122111221222121121112122221211122121121211122221121211122111111111111111111111", "positions_angstrom": [[9.993, 4.833, 10.949], [3.743, 7.962, 6.299], [9.191, 8.426, 10.694], [6.683, 7.696, 8.194], [9.201, 8.587, 12.305], [1.255, 7.922, 9.573], [6.753, 9.302, 13.846], [2.658, 5.568, 9.292], [7.82, 4.75, 7.352], [2.595, 2.684, 7.629], [5.491, 1.182, 6.466], [2.512, 10.458, 11.994], [4.187, 5.835, 15.949], [4.146, 1.217, 13.63], [5.701, 9.496, 10.34], [7.615, 5.301, 8.871], [2.109, 6.927, 8.609], [10.08, 1.79, 8.465], [6.535, 7.034, 10.578], [6.416, 6.373, 9.079], [4.412, 10.348, 8.428], [3.906, 3.559, 7.948], [4.159, 0.345, 6.892], [6.708, 0.113, 14.852], [5.68, 8.785, 12.76], [9.396, 4.462, 7.189], [2.552, 2.602, 12.022], [4.535, 1.236, 10.891], [6.806, 7.455, 6.583], [1.114, 6.364, 7.477], [6.284, 1.548, 8.962], [2.072, 2.208, 9.065], [2.573, 7.153, 5.447], [4.028, 4.717, 9.069], [5.128, 5.672, 8.416], [0.122, 3.509, 10.288], [10.125, 7.675, 9.608], [6.64, 1.864, 7.397], [7.368, 5.939, 6.327], [0.486, 5.044, 12.3], [0.915, 0.165, 12.248], [2.017, 1.921, 16.167], [5.26, 4.669, 16.346], [9.496, 8.738, 6.655], [3.752, 9.564, 5.999], [1.523, 3.654, 6.956], [3.467, 1.282, 12.13], [0.566, 2.063, 9.726], [4.573, 4.536, 10.609], [0.493, 5.216, 5.26], [8.727, 7.17, 12.983], [6.892, 3.44, 7.12], [0.685, 1.003, 13.581], [9.544, 8.254, 8.216], [1.056, 6.641, 5.885], [10.088, 6.084, 9.93], [8.508, 4.675, 11.492], [0.382, 0.912, 10.861], [3.296, 7.754, 7.864], [2.926, 1.389, 6.738], [8.011, 1.134, 6.999], [0.175, 9.225, 12.529], [4.536, 5.562, 11.943], [10.473, 7.84, 5.702], [5.292, 7.533, 5.967], [9.605, 1.288, 6.971], [10.063, 10.273, 6.59], [5.26, 0.432, 9.688], [0.107, 3.94, 6.251], [7.954, 8.522, 6.112], [10.096, 2.412, 5.863], [5.505, 8.165, 11.249], [5.745, 2.413, 20.091], [4.149, 9.367, 15.821], [1.934, 4.009, 21.924], [8.654, 0.508, 23.305], [4.464, 0.572, 19.512], [4.652, 7.514, 21.73], [3.407, 0.51, 23.315], [6.068, 2.26, 22.205], [3.038, 7.514, 17.966], [1.834, 9.224, 18.438], [8.493, 0.186, 15.943], [9.904, 4.012, 21.719], [5.125, 3.207, 15.725], [9.903, 0.511, 21.723], [4.703, 2.264, 23.682], [8.634, 5.628, 19.786], [4.653, 0.514, 21.727], [0.82, 5.76, 22.205], [3.203, 2.192, 19.75], [5.883, 9.349, 19.945], [8.563, 9.091, 19.953], [9.902, 7.511, 21.72], [1.933, 7.512, 21.925], [3.05, 0.41, 17.993], [9.951, 2.263, 23.679], [7.511, 9.261, 23.729], [7.51, 5.756, 23.734], [5.002, 7.655, 16.13], [6.068, 9.26, 22.207], [0.299, 4.045, 18.087], [5.688, 1.183, 17.933], [2.26, 2.26, 23.741], [9.699, 7.393, 19.61], [9.633, 0.31, 19.593], [5.823, 5.905, 20.063], [2.261, 9.261, 23.74], [0.614, 9.184, 20.073], [3.405, 7.51, 23.317], [7.182, 0.51, 21.914], [4.653, 4.018, 21.73], [1.933, 0.51, 21.927], [0.461, 2.183, 19.986], [0.82, 2.26, 22.209], [8.178, 7.423, 18.077], [7.046, 5.663, 18.469], [3.307, 5.145, 12.882], [9.952, 9.256, 23.68], [8.656, 7.507, 23.306], [9.518, 3.755, 19.563], [7.509, 2.258, 23.728], [4.19, 3.99, 19.646], [4.388, 7.56, 19.609], [0.819, 9.26, 22.208], [1.74, 5.75, 18.407], [7.183, 4.01, 21.915], [5.745, 7.801, 18.006], [0.97, 3.637, 14.258], [9.332, 9.0, 15.551], [7.179, 7.508, 21.921], [3.405, 4.01, 23.316], [9.952, 5.758, 23.676], [8.656, 4.008, 23.304], [0.643, 5.82, 20.074], [3.249, 5.815, 19.834], [4.702, 5.761, 23.691], [2.771, 3.999, 18.115], [2.26, 5.761, 23.736], [1.726, 2.192, 18.187], [5.96, 5.536, 12.738], [5.298, 4.446, 18.018], [4.704, 9.263, 23.686], [6.066, 5.758, 22.213], [8.8, 6.953, 15.563], [6.66, 8.063, 14.975], [7.762, 3.765, 18.31], [4.329, 1.094, 15.711], [8.551, 4.994, 14.201], [4.24, 7.142, 11.41], [0.514, 7.499, 18.057], [2.002, 4.034, 12.794], [0.121, 6.164, 15.24], [8.422, 1.904, 19.634], [9.652, 1.701, 15.76], [6.902, 2.244, 18.744], [0.699, 2.02, 14.967], [6.66, 5.635, 16.382], [8.025, 10.353, 17.866], [8.107, 9.614, 12.974], [10.303, 4.933, 14.015], [3.305, 9.272, 19.859], [7.227, 8.944, 18.732], [0.468, 0.323, 18.084], [7.706, 5.576, 12.725]]}, "structure_after_r2SCAN": {"cell_angstrom": [10.5, 10.5, 29.0], "elements": "Si Si O O Si O Si O Si Si O O O O O O Si O O Si O O Si O O O O O Si O O O O Si O O Si Si O O Si O Si Si O O Si Si O O O O O O Si O O O O O O O Si O O Si O Si Si O O Si O O O Hf Hf O Hf Hf O Hf Hf O O O O O O Hf O O O O O O O O O Hf Hf O O O Hf Hf O O O Hf O O O O Hf O Hf O O Hf Hf O Hf Hf Hf Hf O O O O O Hf O Hf O O O O O Hf O O O Hf Ce O O Ce O O O Al O O O Al Al O O O Al O Al O Al", "tags": "101011110001111000100001101100000001100111100011101010011100011000010001112212221112122122111221222121121112122221211122121121211122221121211122111111111111111111111", "positions_angstrom": [[10.019, 4.829, 10.912], [3.743, 7.962, 6.299], [9.191, 8.434, 10.637], [6.683, 7.696, 8.194], [9.251, 8.596, 12.229], [1.261, 7.917, 9.582], [6.83, 9.365, 13.756], [2.663, 5.571, 9.306], [7.82, 4.75, 7.352], [2.595, 2.684, 7.629], [5.491, 1.182, 6.466], [2.538, 10.45, 11.933], [4.309, 5.808, 15.681], [4.212, 1.236, 13.482], [5.735, 9.497, 10.323], [7.615, 5.301, 8.871], [2.109, 6.927, 8.609], [10.08, 1.79, 8.465], [6.568, 7.029, 10.578], [6.416, 6.373, 9.079], [4.412, 10.348, 8.428], [3.906, 3.559, 7.948], [4.159, 0.345, 6.892], [6.803, 0.22, 14.696], [5.74, 8.787, 12.73], [9.396, 4.462, 7.189], [2.54, 2.592, 11.92], [4.545, 1.249, 10.82], [6.806, 7.455, 6.583], [1.114, 6.364, 7.477], [6.284, 1.548, 8.962], [2.072, 2.208, 9.065], [2.573, 7.153, 5.447], [4.028, 4.717, 9.069], [5.128, 5.672, 8.416], [0.134, 3.491, 10.282], [10.137, 7.662, 9.579], [6.64, 1.864, 7.397], [7.368, 5.939, 6.327], [0.544, 5.072, 12.23], [0.942, 0.129, 12.178], [2.197, 1.911, 15.936], [5.437, 4.688, 16.035], [9.496, 8.738, 6.655], [3.752, 9.564, 5.999], [1.523, 3.654, 6.956], [3.473, 1.289, 12.026], [0.572, 2.051, 9.709], [4.612, 4.535, 10.598], [0.493, 5.216, 5.26], [8.766, 7.189, 12.914], [6.892, 3.44, 7.12], [0.661, 0.953, 13.512], [9.544, 8.254, 8.216], [1.056, 6.641, 5.885], [10.086, 6.074, 9.89], [8.546, 4.66, 11.476], [0.385, 0.877, 10.817], [3.296, 7.754, 7.864], [2.926, 1.389, 6.738], [8.011, 1.134, 6.999], [0.245, 9.169, 12.45], [4.595, 5.563, 11.92], [10.473, 7.84, 5.702], [5.292, 7.533, 5.967], [9.605, 1.288, 6.971], [10.063, 10.273, 6.59], [5.285, 0.423, 9.658], [0.107, 3.94, 6.251], [7.954, 8.522, 6.112], [10.096, 2.412, 5.863], [5.541, 8.166, 11.221], [5.954, 2.42, 19.772], [4.33, 9.385, 15.567], [2.128, 4.002, 21.6], [8.848, 0.501, 22.982], [4.666, 0.568, 19.213], [4.847, 7.506, 21.406], [3.601, 0.503, 22.991], [6.262, 2.252, 21.881], [3.292, 7.534, 17.599], [2.041, 9.228, 18.118], [8.66, 0.254, 15.68], [10.099, 4.005, 21.396], [5.344, 3.228, 15.415], [10.098, 0.504, 21.4], [4.897, 2.256, 23.358], [8.822, 5.631, 19.462], [4.847, 0.507, 21.404], [1.015, 5.753, 21.882], [3.405, 2.19, 19.467], [6.082, 9.364, 19.64], [8.754, 9.082, 19.656], [10.096, 7.504, 21.397], [2.128, 7.505, 21.602], [3.273, 0.409, 17.704], [10.146, 2.256, 23.356], [7.706, 9.254, 23.406], [7.705, 5.749, 23.411], [5.087, 7.65, 15.921], [6.262, 9.253, 21.884], [0.51, 4.025, 17.783], [5.884, 1.193, 17.633], [2.455, 2.253, 23.417], [9.908, 7.392, 19.296], [9.822, 0.302, 19.28], [5.998, 5.872, 19.755], [2.456, 9.254, 23.416], [0.807, 9.175, 19.756], [3.6, 7.503, 22.993], [7.377, 0.503, 21.59], [4.847, 4.01, 21.406], [2.127, 0.503, 21.603], [0.647, 2.18, 19.685], [1.015, 2.253, 21.885], [8.38, 7.434, 17.778], [7.224, 5.662, 18.165], [3.362, 5.131, 12.841], [10.147, 9.249, 23.356], [8.851, 7.499, 22.983], [9.711, 3.764, 19.244], [7.704, 2.25, 23.405], [4.387, 3.999, 19.331], [4.573, 7.552, 19.303], [1.014, 9.252, 21.885], [1.934, 5.735, 18.055], [7.378, 4.003, 21.591], [5.958, 7.782, 17.751], [1.063, 3.635, 14.147], [9.561, 9.094, 15.341], [7.374, 7.501, 21.598], [3.6, 4.003, 22.992], [10.146, 5.75, 23.353], [8.85, 4.0, 22.981], [0.833, 5.798, 19.737], [3.427, 5.828, 19.489], [4.897, 5.754, 23.368], [2.98, 3.987, 17.81], [2.454, 5.754, 23.412], [1.922, 2.198, 17.938], [6.014, 5.546, 12.737], [5.496, 4.441, 17.708], [4.899, 9.256, 23.362], [6.26, 5.751, 21.889], [8.983, 7.051, 15.395], [6.84, 8.167, 14.913], [7.962, 3.771, 17.987], [4.511, 1.12, 15.524], [8.676, 5.031, 14.15], [4.278, 7.144, 11.404], [0.735, 7.505, 17.756], [2.054, 4.048, 12.677], [0.296, 6.164, 15.154], [8.62, 1.91, 19.33], [9.78, 1.806, 15.684], [7.111, 2.251, 18.429], [0.815, 2.027, 14.837], [6.797, 5.693, 16.092], [8.214, 10.366, 17.588], [8.184, 9.654, 12.882], [10.412, 4.936, 13.952], [3.492, 9.254, 19.555], [7.424, 8.948, 18.436], [0.685, 0.313, 17.798], [7.763, 5.576, 12.699]]}, "run_times": ["melt and quench of 2 cells with the learned potential PET-MAD, 64 runs (165 atoms): 2,062 to 5,563 s each on 4 vCPUs (AMD EPYC, Intel Xeon).", "r²SCAN relaxation, 128 runs (165 atoms): 349 to 7,947 s each on 16 vCPUs (AMD EPYC, Intel Xeon).", "HSE06 single point, 4 runs (165 atoms): 695 to 924 s each on 16 vCPUs (AMD EPYC)."]}